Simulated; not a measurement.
{"formula": "C7H4O3S", "space_group": "P2_1/c", "property": "electric field gradients and quadrupole couplings", "method": {"name": "r²SCAN+rVV10", "program": "dft", "known_error": "In our tests on 74 crystals, 83 quadrupole couplings of various elements lay typically 10% from the measured ones, and within 25% four times in five, though small ones can be far off."}, "notes": ["The gradients are for atoms at rest. Vzz is the tensor's principal value of largest size. A coupling is the size of eQVzz/h, for the isotope's tabulated quadrupole moment Q (Stone, IAEA, INDC(NDS)-0833, 2021). A site's number counts its element's sites in the structure's order.", "Our tests had no ²H. Where water or a CH₃, NH₃ or NH₄ group turns, a measured coupling is an average, and can be far smaller.", "The remaining notes are on the crystal's structure and ground state.", "In a crystal of molecules, the gap in r²SCAN+rVV10 was typically 35 to 45% narrower than by G₀W₀ in our tests."], "caution": "Some of these results are doubtful; see the notes after them.", "structure": {"cell": {"a": 3.697, "b": 10.659, "c": 16.322, "beta": 91.99}, "sites": [["C", "4e", 0.0428, 0.1473, 0.4146], ["C", "4e", 0.0478, 0.1642, 0.8302], ["C", "4e", 0.1035, 0.5938, 0.6082], ["C", "4e", 0.1176, 0.209, 0.3431], ["C", "4e", 0.1107, 0.7188, 0.0238], ["C", "4e", 0.1805, 0.653, 0.5351], ["C", "4e", 0.3347, 0.2273, 0.2146], ["H", "4e", 0.101, 0.0486, 0.4235], ["H", "4e", 0.1645, 0.4953, 0.6169], ["H", "4e", 0.3018, 0.6003, 0.4864], ["H", "4e", 0.3148, 0.7153, 0.9171], ["O", "4e", 0.1884, 0.6588, 0.9539], ["O", "4e", 0.2718, 0.1491, 0.2781], ["O", "4e", 0.4825, 0.1888, 0.1542], ["S", "4e", 0.1828, 0.1199, 0.7328]], "relaxed_in": "r²SCAN+rVV10", "starting_structure": "a measured one from the Crystallography Open Database"}, "values": {"sites": {"C1": {"Vzz_1e21_V_per_m2": 1.53, "asymmetry": 0.45}, "C2": {"Vzz_1e21_V_per_m2": 2.05, "asymmetry": 0.89}, "C3": {"Vzz_1e21_V_per_m2": 2.59, "asymmetry": 0.34}, "C4": {"Vzz_1e21_V_per_m2": -3.5, "asymmetry": 0.87}, "C5": {"Vzz_1e21_V_per_m2": -3.35, "asymmetry": 0.1}, "C6": {"Vzz_1e21_V_per_m2": 1.62, "asymmetry": 0.19}, "C7": {"Vzz_1e21_V_per_m2": -2.61, "asymmetry": 0.4}, "H1": {"Vzz_1e21_V_per_m2": 2.76, "asymmetry": 0.08, "isotope": "2H", "quadrupole_coupling_size_MHz": 0.191, "highest_NQR_line_MHz": 0.147}, "H2": {"Vzz_1e21_V_per_m2": 2.82, "asymmetry": 0.07, "isotope": "2H", "quadrupole_coupling_size_MHz": 0.195, "highest_NQR_line_MHz": 0.15}, "H3": {"Vzz_1e21_V_per_m2": 2.88, "asymmetry": 0.09, "isotope": "2H", "quadrupole_coupling_size_MHz": 0.199, "highest_NQR_line_MHz": 0.154}, "H4": {"Vzz_1e21_V_per_m2": 3.32, "asymmetry": 0.16, "isotope": "2H", "quadrupole_coupling_size_MHz": 0.23, "highest_NQR_line_MHz": 0.181}, "O1": {"Vzz_1e21_V_per_m2": 15.0, "asymmetry": 0.67, "Vzz_axis": "at 45° to the line to its nearest atom, an H", "isotope": "17O", "quadrupole_coupling_size_MHz": 9.27, "highest_NQR_line_MHz": 2.59}, "O2": {"Vzz_1e21_V_per_m2": 14.5, "asymmetry": 0.36, "Vzz_axis": "at 31° to its shortest bond (to C)", "isotope": "17O", "quadrupole_coupling_size_MHz": 9.01, "highest_NQR_line_MHz": 2.64}, "O3": {"Vzz_1e21_V_per_m2": -12.0, "asymmetry": 0.52, "Vzz_axis": "at 90° to its shortest bond (to C)", "isotope": "17O", "quadrupole_coupling_size_MHz": 7.43, "highest_NQR_line_MHz": 2.13}, "S": {"Vzz_1e21_V_per_m2": -18.6, "asymmetry": 0.98, "isotope": "33S", "quadrupole_coupling_size_MHz": 31.2, "highest_NQR_line_MHz": 17.9}}}, "ground_state": {"method": "r²SCAN+rVV10", "program": "dft", "energy_above_hull_meV_per_atom": 222, "magnetic_order": "none"}, "notes_on_the_results": {"notes": ["By Löwdin's projections, O1's p orbital along the axis of Vzz holds 1.33 electrons, and the two across it 1.77 each on average; O2's p orbital along the axis of Vzz holds 1.27 electrons, and the two across it 1.68 each on average; O3's p orbital along the axis of Vzz holds 1.77 electrons, and the two across it 1.49 each on average. These counts move charge from anions to cations, so they compare only between sites with like neighbours, and to about 0.03 electron. In our tests such counts followed large changes of a gradient, but not always those of about 10%.", "Where the asymmetry is near 1, Vzz's sign and axis say little."]}, "run_times": {"this_property": ["r²SCAN+rVV10 single point with electric field gradients (60 atoms, 60 k-points): 40 s on 16 vCPUs (Intel Xeon).", "r²SCAN+rVV10 single point (60 atoms, 60 k-points): 22 s on 16 vCPUs (AMD EPYC).", "Together these used 17 vCPU-minutes."]}}